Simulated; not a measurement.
{"formula": "La3Cu2S6", "space_group": "I4/mmm", "property": "Bader charges", "method": {"name": "r²SCAN, with Bader's analysis of the density", "program": "our DFT code", "known_error": "In our tests on over 100 crystals, our DFT code's and VASP's mean charges of an element differed by 0.01 e in the median, and by about 0.3 e at most, in perchlorates, where our DFT code's match a calculation with all the electrons."}, "notes": ["Sites are numbered by element in the order of the structure's list, and are given only where an element's atoms differ by 0.05 e or more.", "A Bader charge is not an oxidation state: in a salt it's usually smaller, and in an alloy it also counts how the atoms share the space.", "Our own script averages the atoms' charges, and gives any maximum of the density on a bond between two like atoms of a non-metal or metalloid to those atoms.", "Electrons between the atoms, as in an electride, count as an atom's unless the density has a maximum there."], "structure": {"cell": {"a": 4.569, "c": 22.878}, "sites": [["La", "2a", 0, 0, 0], ["La", "4e", 0, 0, 0.1725], ["Cu", "4e", 0, 0, 0.4023], ["S", "4e", 0, 0, 0.2956], ["S", "8g", 0, 0.5, 0.0824]], "relaxed_in": "r²SCAN", "starting_structure": "a calculated one from the Alexandria database"}, "values": {"mean_charges_e": {"La": 1.94, "Cu": 0.6, "S": -1.17}, "charges_of_unlike_sites_e": {"S1": -1.28, "S2": -1.12}, "mean_basin_volumes_Å3": {"La": 21.2, "Cu": 11.9, "S": 25.2}}, "ground_state": {"method": "r²SCAN", "program": "our DFT code", "energy_above_hull_meV_per_atom": 86, "magnetic_order": "none"}, "run_times": {"this_property": ["Our DFT code, r²SCAN single point with Bader charges (11 atoms, 512 k-points): 41 s on 4 vCPUs (Intel Xeon)."]}}